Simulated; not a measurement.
{"formula": "RbVBr3", "space_group": "P6_3/mmc", "property": "lattice thermal conductivity", "of": {"temperature_K": 600}, "method": {"name": "the phonons' Boltzmann equation by relaxation times, with three-phonon and isotope scattering but none by spins, and wave-like tunnelling between branches, on forces from r²SCAN+U+rVV10", "program": "The DFT code and phono3py 4.13, with our own scripts for the force constants", "known_error": "In our tests near 300 K, some in PBEsol, crystals that were too anharmonic for this method or had imaginary modes came out at 0.3 to 4 times the measured value."}, "notes": ["The remaining notes are on the crystal's structure and ground state.", "In our tests on five chlorides and bromides, the gap in r²SCAN with a U was up to 1.5 eV too narrow.", "r²SCAN+U+rVV10 can choose the wrong magnetic order, or give one to a crystal that really has none."], "caution": "Some of these results are doubtful; see the notes after them.", "values": {"conductivity_W_per_m_K": null}, "structure": {"cell": {"a": 7.388, "c": 6.256}, "sites": [["Rb", "2c", "1/3", "2/3", 0.25], ["V", "2a", 0, 0, 0], ["Br", "6h", 0.8343, 0.6686, 0.25]], "relaxed_in": "r²SCAN+U+rVV10 (U = 1 eV on V)", "starting_structure": "a measured one from the Crystallography Open Database"}, "ground_state": {"method": "r²SCAN+U+rVV10", "program": "dft", "energy_above_hull_meV_per_atom": 0, "magnetic_order": "antiferromagnetic"}, "notes_on_the_results": {"notes": ["The conductivity isn't settled, since the fitted force constants give imaginary phonons, among them one of 9i cm⁻¹ at K (in the Brillouin zone of P6_3/mmc), moving the atoms mostly along c, with 83% of its kinetic energy on Br and 17% on V, which may be the fit's error or a real instability.", "With the imaginary modes simply left out, phono3py gives 0.60 W/(m K) at 600 K, as a mean over directions, with principal values from 0.29 to 1.2. That is by relaxation times and tunnelling, and without four-phonon scattering. It may be far off, and counts as no value. In our test in DFT, five real crystals with modes of up to 110i cm⁻¹ came out at 0.3 to 1.9 times their measured conductivities.", "The forces are those of the antiferromagnetic state that was calculated, at 0 K. Its spins then have less symmetry than the crystal, so the fit averages the force constants over their domains, and misses the harmonic forces by 0.6%. Heat that the spins carry is left out, and so is their scattering of phonons. That scattering would lower the lattice's part, above all where the spins are disordered. In our test at 300 K, MnF₂, MnO and MnTe, and NiO and Fe₂O₃ with a U, came out at 0.7 to 1.4 times their measured conductivities, but Cr₂O₃ at 3.4 times.", "Its harmonic spectrum, by frozen waves, leaves it unsettled whether any mode is imaginary. The lowest came out at 8i cm⁻¹ at K."]}, "run_times": {"this_property": ["Drawing of randomly displaced supercells: 2 s on 4 vCPUs (AMD EPYC).", "r²SCAN+U+rVV10 single point, 38 runs (spin-polarised): from 15 s (60 atoms, 2 k-points) to 93 s (100 atoms, 6 k-points) on 16 vCPUs (AMD EPYC), summing to 21 min.", "PBEsol+U single point (20 atoms, 18 k-points, spin-polarised): 15 s on 4 vCPUs (AMD EPYC).", "PBEsol+U single point (20 atoms, 90 k-points, spin-polarised): 9 s on 16 vCPUs (AMD EPYC).", "PBEsol+U relaxation (20 atoms, 18 k-points, spin-polarised, 5 steps): 8 s on 16 vCPUs (AMD EPYC).", "PBEsol+U single point with band energies, 2 runs (20 atoms, 90 k-points, spin-polarised): 20 s (bands at 39 k-points) and 31 s (bands at 49 k-points) on 16 vCPUs (AMD EPYC).", "PBEsol+U DFPT permittivity and Born charges with their ground state (20 atoms, 36 k-points, further k-points of its own for the field's response, spin-polarised): 42 s on 16 vCPUs (AMD EPYC).", "phono3py, harmonic phonons, after a fit of force constants to given forces (10 atoms, 891 q-points): 23 s on 16 vCPUs (AMD EPYC).", "phono3py, phonon Boltzmann transport by relaxation times with three-phonon scattering, after a fit of force constants to given forces (10 atoms, 891 q-points): 1.8 min on 16 vCPUs (AMD EPYC).", "Together these used 6.6 vCPU-hours."]}}